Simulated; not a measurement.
{"formula": "Rh2VAl", "space_group": "I4/mmm", "property": "magnetic ordering temperature, exchange couplings and magnons", "method": {"name": "r²SCAN linear response, with a classical Monte Carlo", "program": "The DFT code and UppASD 6.0.2"}, "notes": ["The spins are turned slightly, with all the electrons free to relax, and the energy is mapped on E = −Σ J e·e over pairs of unit vectors, so a positive J favours parallel spins.", "The model leaves out anisotropy, which can hold a collinear order against a small gain.", "The Curie–Weiss temperature is much rougher than an ordering temperature, and can have the wrong sign where couplings compete.", "A coupling's neighbours are the number of such pairs that an atom of its first site has, on average.", "The remaining notes are on the crystal's structure and ground state.", "r²SCAN can give a metal moments that are too large, or that the real one lacks, and can choose the wrong order."], "caution": "Some of these results are doubtful; see the notes after them.", "structure": {"cell": {"a": 4.031, "c": 6.68}, "sites": [["Rh", "4d", 0, 0.5, 0.25], ["V", "2a", 0, 0, 0], ["Al", "2b", 0, 0, 0.5]], "relaxed_in": "r²SCAN", "starting_structure": "a calculated one from the Alexandria database"}, "values": {"curie_temperature_K": null, "mean_field_temperature_K": null, "curie_weiss_temperature_K": 69, "model_keeps_the_order": false, "magnon_bandwidth_meV": null, "mean_spins_with_what_they_induce_μB": {"V": 1.06}, "chief_couplings": [{"pair": "V–V", "distance_Å": 4.03, "neighbours": 4, "J_meV": 1.69}, {"pair": "V–V", "distance_Å": 4.39, "neighbours": 8, "J_meV": -0.4}, {"pair": "V–V", "distance_Å": 5.7, "neighbours": 4, "J_meV": -2.09}, {"pair": "V–V", "distance_Å": 7.2, "neighbours": 16, "J_meV": 1.4}, {"pair": "V–V", "distance_Å": 8.06, "neighbours": 4, "J_meV": 0.94}, {"pair": "V–V", "distance_Å": 10.42, "neighbours": 8, "J_meV": -0.27}, {"pair": "V–V", "distance_Å": 11.4, "neighbours": 4, "J_meV": -0.42}]}, "ground_state": {"method": "r²SCAN", "program": "dft", "energy_above_hull_meV_per_atom": 46, "magnetic_order": "ferromagnetic"}, "notes_on_the_results": {"notes": ["In this calculation it is a metal.", "All of one atom's couplings add up to: V +17.8 meV. The model fades them out between 12 and 24 Å, and each sum is of the faded ones, though the chief couplings are given whole.", "Cooled in UppASD, the model ends in a spiral with a period of about 6.6 Å, 0.11 meV per spin below this order. That gain is 1.2% of the cooled state's energy. In that state the V–V pairs at 5.70 Å that are parallel in this order have a mean cosine of −0.77, and the V–V pairs at 7.20 Å that are parallel in this order have a mean cosine of +0.26.", "In a classical Monte Carlo (UppASD) the cooled state orders at 46 K, against 70 K in mean field. Since that state isn't the collinear order that was calculated, neither of its temperatures is given as a value. Couplings from small turns may not hold so far from the calculated order, so they suggest only that turning some spins would lower it. Moments this small change their size as they turn, which the model leaves out, so the temperatures may be wrong by a factor of two or more.", "The response is on a k-mesh of 1,728 points, with a smearing of 0.1 eV.", "A metal's distant couplings converge slowly. In our test on 142 metals of up to 16 atoms, by the force theorem, a k-mesh 1.5 times as fine, with the couplings faded out by 36 Å, changed the mean-field temperature by a median 1%. It changed those stiffnesses and magnon speeds that we would give as values by a median 3%, and one in ten by over 14%, and it reversed the order's stability against small turns in 9 of the metals."]}, "run_times": {"this_property": ["r²SCAN single point (4 atoms, 245 k-points, spin-polarised, light settings): 6 s on 4 vCPUs (Intel Xeon).", "r²SCAN single point with exchange couplings (4 atoms, 12×12×12 k-mesh, spin-polarised): 6.2 min on 4 vCPUs (Intel Xeon).", "UppASD, classical Heisenberg Monte Carlo temperature scan with the model's ground state (1 spin and 517 couplings per cell, supercells of some thousands of spins): 7.5 min on 2 vCPUs (Intel Xeon).", "Together these used 40 vCPU-minutes."]}}